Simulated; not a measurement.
{"formula": "Rb3Cd4F12", "space_group": "Im-3m", "property": "electric field gradients and quadrupole couplings", "method": {"name": "r²SCAN", "program": "dft", "known_error": "In our tests on 74 crystals, 83 quadrupole couplings of various elements lay typically 10% from the measured ones, and within 25% four times in five, though small ones can be far off."}, "notes": ["The gradients are for atoms at rest. Vzz is the tensor's principal value of largest size. A coupling is the size of eQVzz/h, for the isotope's tabulated quadrupole moment Q (Stone, IAEA, INDC(NDS)-0833, 2021)."], "caution": "Some of these results are doubtful; see the notes after them.", "structure": {"cell": {"a": 8.726}, "sites": [["Rb", "6b", 0, 0.5, 0.5], ["Cd", "8c", 0.25, 0.25, 0.25], ["F", "24h", 0, 0.2597, 0.2597]], "relaxed_in": "r²SCAN", "starting_structure": "a calculated one from the Alexandria database"}, "values": {"sites": {"Rb": {"Vzz_1e21_V_per_m2": 1.67, "asymmetry": 0.0, "Vzz_axis": "along ⟨100⟩", "isotope": "87Rb", "quadrupole_coupling_size_MHz": 5.38, "highest_NQR_line_MHz": 2.69}, "Cd": {"Vzz_1e21_V_per_m2": 2.56, "asymmetry": 0.0}, "F": {"Vzz_1e21_V_per_m2": 12.3, "asymmetry": 0.05}}}, "ground_state": {"method": "r²SCAN", "program": "dft", "energy_above_hull_meV_per_atom": 10, "magnetic_order": "none"}, "notes_on_the_results": {"notes": ["Among the atoms of Rb, Vzz lies along 3 different directions.", "At Cd and F, a coarser mesh of k-points may change the gradient by up to a quarter, or by 0.04 × 10²¹ V/m² where it is small.", "The remaining notes are on the crystal's structure and ground state.", "By the formula's charges, its anions' p bands have holes, which r²SCAN tends to spread too far. A real crystal would probably trap those, on single anions or between two, and so have a gap."]}, "run_times": {"this_property": ["r²SCAN single point with electric field gradients (19 atoms, 9×9×9 k-mesh): 12 s on 16 vCPUs (Intel Xeon).", "r²SCAN single point with electric field gradients (19 atoms, 7×7×7 k-mesh): 16 s on 4 vCPUs (Intel Xeon).", "Together these used 4.3 vCPU-minutes."]}}